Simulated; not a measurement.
{"material": "amorphous Ge₄₄Se₂₈Te₂₈", "nominal_atomic_percent": {"Ge": 44.0, "Se": 28.0, "Te": 28.0}, "how_its_cells_were_made": "A learned potential (a NEP) cooled 6 melts of about 100 atoms (starting temperature 1200 K) at 0.7 K/ps, under 0.3 GPa, and another, PET-MAD, annealed them. VASP, in r²SCAN+rVV10 without spin, then relaxed each glass's atoms and volume at 0 K. The melts were cooled under a load, which was chosen to bring six trial glasses near their measured densities. So fast a quench leaves more disorder than a real glass has, and the composition may really crystallise or unmix.", "cell": "Number 3 of 6. One cell's values scatter about the glass's.", "atoms_in_the_cell": {"Ge": 44, "Se": 28, "Te": 28}, "structure": {"method": "A learned potential's quench, last relaxed in r²SCAN+rVV10 by our DFT code.", "cubic_cell_side_angstrom": 14.125, "positions_angstrom": {"Ge": [[4.41, 11.24, 0.35], [7.72, 3.41, 7.67], [6.27, 11.15, 8.59], [1.42, 8.15, 3.46], [9.69, 2.59, 0.16], [12.83, 3.01, 5.19], [11.23, 4.77, 6.46], [4.5, 4.74, 5.54], [4.31, 8.97, 10.9], [10.24, 6.93, 13.47], [4.98, 9.34, 4.41], [3.87, 5.47, 12.21], [7.54, 6.7, 10.58], [2.83, 7.97, 1.44], [11.53, 7.57, 9.36], [11.52, 13.65, 12.41], [0.02, 5.64, 0.87], [5.17, 1.8, 11.65], [3.78, 11.23, 7.57], [0.41, 3.98, 11.25], [6.51, 12.68, 3.4], [12.42, 13.56, 4.12], [0.85, 12.9, 8.29], [4.32, 0.78, 1.05], [14.08, 7.64, 11.82], [3.99, 3.47, 8.33], [14.12, 8.2, 0.13], [1.28, 11.61, 4.95], [12.07, 8.95, 3.16], [0.65, 9.14, 8.5], [8.05, 5.07, 3.84], [12.41, 2.62, 2.7], [11.85, 8.2, 5.79], [7.98, 10.97, 12.06], [6.58, 9.17, 0.76], [2.14, 2.97, 3.44], [7.46, 9.11, 5.19], [3.82, 0.14, 10.29], [8.36, 1.66, 2.53], [7.68, 0.24, 9.89], [13.64, 0.43, 9.71], [10.43, 3.37, 10.36], [6.65, 5.32, 0.43], [9.95, 11.77, 6.76]], "Se": [[0.17, 10.12, 3.01], [2.52, 5.81, 0.5], [7.36, 11.37, 6.32], [3.45, 4.98, 3.44], [13.13, 9.39, 10.4], [8.53, 12.04, 9.81], [3.79, 1.23, 3.33], [4.87, 2.52, 6.32], [10.48, 6.39, 4.8], [6.48, 6.01, 5.58], [11.63, 13.29, 10.02], [5.07, 7.87, 2.35], [11.58, 1.91, 12.75], [4.34, 2.72, 13.76], [5.74, 0.25, 8.58], [6.68, 3.61, 2.32], [2.44, 9.64, 13.93], [2.7, 13.32, 6.79], [5.38, 7.42, 12.52], [2.43, 2.04, 9.33], [3.23, 5.52, 7.42], [11.41, 0.5, 2.23], [9.29, 1.57, 8.71], [1.09, 2.79, 5.53], [0.56, 13.55, 3.59], [7.4, 0.94, 12.12], [2.93, 13.21, 0.22], [10.98, 4.19, 1.63]], "Te": [[5.28, 11.45, 11.79], [5.75, 4.04, 10.2], [2.24, 11.24, 9.84], [7.64, 0.39, 4.87], [6.71, 13.85, 1.03], [12.34, 5.63, 11.61], [6.05, 8.43, 8.81], [12.0, 0.71, 6.32], [13.36, 6.61, 7.45], [13.07, 2.97, 9.11], [11.9, 9.48, 0.18], [10.0, 9.15, 7.51], [0.6, 2.76, 1.3], [0.87, 0.55, 11.97], [1.87, 6.39, 10.43], [2.82, 8.45, 5.68], [4.03, 11.65, 3.62], [13.44, 11.14, 7.03], [9.61, 12.42, 13.68], [9.36, 5.46, 8.69], [9.37, 8.57, 11.41], [8.59, 4.62, 12.7], [13.72, 12.59, 13.28], [9.21, 3.04, 5.26], [7.89, 10.5, 2.75], [13.8, 6.27, 3.48], [10.85, 11.48, 4.1], [8.42, 7.2, 1.5]]}}, "density": {"method": "The volume that VASP's r²SCAN+rVV10 gave after the learned potential's quench.", "known_error": "It was about 4% under the measured density in 32 chalcogenide glasses and films.", "g_per_cm3": 5.29}, "thermal_conductivity": {"method": "Calculated by the harmonic theory of Allen and Feldman, in r²SCAN+rVV10 without spin, by our plane-wave PAW DFT code. That relaxed the cell's atoms again at its volume, to 0.003 eV/Å, and found its force constants by perturbation theory, at 300 eV and Γ. They were interpolated to 4×4×4 wavevectors. The long-ranged forces of the Born charges are left out in this cell, where the filled and empty levels at that k-point, which may be a defect's, lie within 0.5 eV, and the levels there are smeared by 0.05 eV. A mode's diffusivity sums its couplings to the others by the heat flux, and we gave that sum's delta function a Gaussian's standard deviation of 0.34 meV, which is four spacings of the lower half of the modes. The modes have Bose–Einstein statistics, and the structure is frozen at every temperature. Anharmonicity, the long free paths of sound waves, any electrons' heat and a film's interfaces are left out.", "known_error": "It usually reads low, and it failed its check on changes. For about 35 chalcogenide glasses and films at room temperature, it gave a median of about 0.75 of the measured value, and 0.6 to 1.15 for eight in ten. Most bulk selenides read about 0.7, as did Ge₂Sb₂Te₅, the best-measured film, while one laboratory's films and two Te-rich glasses mostly read high. It followed the changes among bulk Ge–Ga–Se glasses, but among like tellurides it did worse than assuming none. Other temperatures are unchecked, and many such glasses soften or crystallise below 600 K.", "at_300_k_w_per_m_k": 0.187, "along_x_y_and_z_at_300_k_w_per_m_k": [0.188, 0.191, 0.182], "by_temperature_w_per_m_k": {"100 K": 0.172, "150 K": 0.181, "200 K": 0.184, "250 K": 0.186, "300 K": 0.187, "400 K": 0.188, "500 K": 0.188, "600 K": 0.189}}, "run_times": ["r²SCAN+rVV10 relaxation, perturbation theory and Allen–Feldman sums in our DFT code (100 atoms): 947 s on 16 vCPUs (AMD EPYC)."]}